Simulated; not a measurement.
{"formula": "HfFe2", "space_group": "Fd-3m", "property": "surface energy and work function", "of": {"face": "(1 1 1)", "terminations": ["Hf, with Fe at 0.51 Å beneath it as cut", "3 Fe, with Hf at 1.52 Å beneath it as cut"]}, "method": {"name": "r²SCAN on a slab", "program": "dft", "known_error": "In our r²SCAN tests on four faces of Fe and Ni, work functions were 0.25 to 1.0 eV too low, and Fe's mean surface energy matched measurement; other magnets' are untested."}, "notes": ["Those differ slightly, which adds to the error of any difference between the runs, and can by itself fail a check.", "The slab was started in the crystal's magnetic order, and no other was tried at the face.", "The surface stress is rough: in our test on one face of a metal, it went from 0.8 to 1.9 N/m with the mesh and the thickness.", "The moments are sizes, for each element's outermost atoms, however deep those lie. Each is within a sphere whose radius is about 0.4 of its atom's shortest bond, so a change in that bond at the face changes the value by that alone.", "The cut breaks 42.0 Hf–Fe (2.91 Å), 14.0 Fe–Fe (2.49 Å) and 4.7 Hf–Hf (3.04 Å) bonds per nm², for the two new faces together.", "The slab's two sides differ, so its energy and stress are their means, and any pair of numbers is in the order of the terminations.", "The slab is bare and stoichiometric. A learned potential (PET-OMat) chose its cut and starting positions, from which r²SCAN relaxed it, with its middle held. A reconstruction may have been missed, and no other thickness was tried.", "The values leave out spin–orbit coupling.", "The remaining notes are on the crystal's structure and ground state.", "r²SCAN can give a metal moments that are too large, or that the real one lacks, and can choose the wrong order."], "values": {"mean_surface_energy_J_per_m2": 2.63, "work_function_eV": [3.81, 4.35], "mean_tensile_surface_stress_averaged_over_directions_N_per_m": 1.1, "outer_atoms_move_out_from_slab_middle_A": [{"Hf": -0.1}, {"Fe": -0.09}], "moment_within_spheres_of_topmost_atoms_μB": [{"Hf": 0.5, "Fe": 2.85}, {"Hf": 0.58, "Fe": 2.78}], "their_moment_within_spheres_in_the_crystal_μB": [{"Hf": 0.57, "Fe": 2.46}, {"Hf": 0.57, "Fe": 2.46}]}, "structure": {"origin_choice": 2, "cell": {"a": 7.031}, "sites": [["Hf", "8a", 0.125, 0.125, 0.125], ["Fe", "16d", 0.5, 0.5, 0.5]], "relaxed_in": "r²SCAN", "starting_structure": "a calculated one from the Materials Project", "slab": {"atoms": 18, "thickness_A": 12.2, "surface_cell": {"a": 4.97, "b": 4.97, "gamma": 120.0}}}, "ground_state": {"method": "r²SCAN", "program": "dft", "energy_above_hull_meV_per_atom": 0, "magnetic_order": "ferrimagnetic"}, "notes_on_the_results": {"notes": ["Another cut of this face gives 2.78 J/m², as the mean of its two sides."]}, "run_times": {"this_property": ["The learned potential PET-OMat, first guess at the structure, which DFT may not use (6 atoms): 7 s on 4 vCPUs (Intel Xeon).", "The learned potential PET-OMat, screening and relaxations of candidate slabs, 4 runs (at most 96 atoms): from 31 s (1 face) to 1.9 min (7 faces) on 16 vCPUs, summing to 4.5 min.", "r²SCAN relaxation in a fixed cell, 6 runs (spin-polarised, cell with vacuum): from 45 s (18 atoms, 64 k-points, 4 steps) to 4.6 min (36 atoms, 40 k-points, 5 steps) on 16 vCPUs (AMD EPYC), summing to 16 min.", "r²SCAN single point, 10 runs (spin-polarised): from 59 s (18 atoms, 121 k-points, cell with vacuum) to 12 min (60 atoms, 44 k-points, cell with vacuum) on 16 vCPUs, summing to 37 min.", "r²SCAN single point, 3 runs (6 atoms, spin-polarised): from 2.1 min (2,299 k-points) to 3.7 min (2,376 k-points) on 4 vCPUs (AMD EPYC), summing to 8.0 min.", "r²SCAN relaxation in a fixed cell (60 atoms, 24 k-points, spin-polarised, cell with vacuum, 7 steps): 1.9 h on 16 vCPUs (AMD EPYC).", "Together these used 47 vCPU-hours.", "These runs were for 7 cuts of its faces together."]}}